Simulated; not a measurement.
{"formula": "C28H32MnN10O8", "space_group": "P-1", "property": "magnetic ordering temperature, exchange couplings and magnons", "method": {"name": "r²SCAN+rVV10 fit to collinear orders' energies, with a classical Monte Carlo", "program": "The DFT code and UppASD 6.0.2", "known_error": "On insulators in our tests, it came within a quarter of the measured ordering temperature for 8 of 17, and was mostly too high."}, "notes": ["These values belong to the calculated collinear order, which may well not be the real one, and another order would have others.", "The couplings are from the energies of collinear orders, with the relaxed crystal held. 12 runs were made, in cells of up to 158 atoms. The k-meshes have 8 points.", "The remaining notes are on the crystal's structure and ground state.", "Without a U, the gap in r²SCAN+rVV10 of a compound with moments on an open d shell can be several times too narrow.", "r²SCAN+rVV10 can choose the wrong magnetic order, or give one to a crystal that really has none."], "caution": "The crystal's structure or ground state is in some doubt; see the notes after the results.", "values": {"curie_temperature_K": null}, "structure": {"cell": {"a": 7.998, "b": 9.942, "c": 10.625, "alpha": 100.52, "beta": 106.92, "gamma": 106.99}, "sites": [["Mn", "1a", 0, 0, 0], ["C", "2i", 0.0421, 0.9098, 0.273], ["C", "2i", 0.0904, 0.8543, 0.498], ["C", "2i", 0.2075, 0.3463, 0.0457], ["C", "2i", 0.1664, 0.733, 0.5094], ["C", "2i", 0.2127, 0.6625, 0.4062], ["C", "2i", 0.1851, 0.6881, 0.6279], ["C", "2i", 0.2744, 0.5469, 0.4216], ["C", "2i", 0.3003, 0.0908, 0.3217], ["C", "2i", 0.3105, 1.0506, 0.4391], ["C", "2i", 0.3806, 0.4561, 0.1091], ["C", "2i", 0.2516, 0.5758, 0.6454], ["C", "2i", 0.2948, 0.5039, 0.5406], ["C", "2i", 0.4092, 0.2406, 0.089], ["C", "2i", 0.2913, 0.5418, 0.7812], ["O", "2i", 0.1646, 0.8812, 0.9306], ["O", "2i", 0.3786, 0.1938, 0.7481], ["O", "2i", 0.3404, 0.7725, 0.1188], ["O", "2i", 0.4306, 0.0207, 0.8337], ["N", "2i", 0.1318, 1.0018, 0.218], ["N", "2i", 0.1445, 0.9356, 0.4066], ["N", "2i", 0.2266, 0.2119, 0.0339], ["N", "2i", 0.5071, 0.387, 0.1357], ["N", "2i", 0.4883, 0.1473, 0.8205], ["H", "2i", 0.0712, 0.3548, 0.0089], ["H", "2i", 0.0635, 0.1908, 0.5402], ["H", "2i", 0.0977, 0.1721, 0.7779], ["H", "2i", 0.1395, 0.9324, 0.5997], ["H", "2i", 0.2016, 0.6968, 0.3136], ["H", "2i", 0.24, 0.8514, 1.0041], ["H", "2i", 0.1485, 0.7424, 0.7085], ["H", "2i", 0.3059, 0.4901, 0.3395], ["H", "2i", 0.252, 0.9392, 0.8957], ["H", "2i", 0.4248, 0.5743, 0.1389], ["H", "2i", 0.4033, 0.1776, 0.3067], ["H", "2i", 0.4161, 0.0938, 0.541], ["H", "2i", 0.2136, 0.5816, 0.8388], ["H", "2i", 0.3454, 0.415, 0.5524], ["H", "2i", 0.2559, 0.4243, 0.7684], ["H", "2i", 0.4732, 0.1594, 0.0995]], "relaxed_in": "r²SCAN+rVV10", "starting_structure": "a measured one from the Crystallography Open Database"}, "ground_state": {"method": "r²SCAN+rVV10", "program": "dft", "energy_above_hull_meV_per_atom": 287, "magnetic_order": "ferromagnetic", "kind_of_order_is_decided_in_this_method": false}, "notes_on_the_results": {"notes": ["They are fitted to E = −Σ J e·e over pairs of unit vectors, so a positive J favours parallel spins. There are 3 couplings, out to 10.6 Å, which take in those of longer bonds. Of the couplings, 1 is too small to tell from none, and taken as none. The fit misses the energies by 0.00 meV per spin, where those energies span 0.02 meV per spin. The spins are Mn 5.0 μB, by the orders' net moments.", "No coupling reaches 0.01 meV, so its spins are as good as free, and there are no values.", "The remaining notes are on the crystal's structure and ground state.", "The crystal's relaxation moved far from the starting structure.", "Its volume ends 8% smaller than in the measured structure from which it began. The calculation leaves out thermal and zero-point expansion.", "The magnetic order is undecided, since the lowest states are too close to rank with confidence. The spins lie 8.0 Å or more apart and hardly couple, so they would be paramagnetic at all but the lowest temperatures."]}, "run_times": {"this_property": ["r²SCAN+rVV10 single point, 12 runs (158 atoms, 8 k-points, spin-polarised): 31 to 62 s each on 16 vCPUs (AMD EPYC), summing to 8.4 min."]}}